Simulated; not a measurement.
{"formula": "SnSe2", "space_group": "R-3m", "property": "Seebeck coefficient against doping and temperature", "of": {"carriers": "holes"}, "method": {"name": "Boltzmann equation at a constant relaxation time, on HSE06's bands with spin–orbit coupling, as our own script fitted them to its levels and r²SCAN's", "program": "The DFT code and BoltzTraP2 26.3.1", "known_error": "In our tests on 16 doped crystals with gaps under 1 eV in r²SCAN, it missed 66 measured coefficients by 20 μV/K in the median, and nine in ten by under 70."}, "notes": ["BoltzTraP2 interpolated the bands from 523 k-points that symmetry leaves distinct, and misses further points near the edges by about 1 meV.", "Each mass is that of one parabolic band with as many holes and the same conductivity or Seebeck coefficient. Those are of the holes alone, and count the undoped crystal's own among them.", "The values without an axis are for grains of all orientations side by side.", "While one sign of carrier conducts, the coefficient depends on how the relaxation time changes with energy, and not on its length. The second set of values has scattering in proportion to the density of states, which in doped crystals missed measurements by more, nearly always falling short, and sometimes had the wrong sign.", "Doping only moves the Fermi level in the static crystal's bands, which is crude at 10²¹ per cm³. Phonon drag and polarons are left out, and whether the crystal can be so doped or so heated isn't calculated."], "caution": "Some of these results are doubtful; see the notes after them.", "values": {"net_doping_per_cm3": [1e+18, 1e+19, 1e+20, 1e+21], "seebeck_coefficient_microvolt_per_K": {"300 K": [722, 524, 327, 141], "600 K": [787, 591, 393, 197], "900 K": [82, 597, 428, 231]}, "seebeck_coefficient_with_scattering_by_density_of_states_microvolt_per_K": {"300 K": [637, 441, 256, 117], "600 K": [714, 559, 364, 180], "900 K": [-536, 236, 406, 218]}, "seebeck_coefficient_by_axis_microvolt_per_K": {"a": {"300 K": [714, 515, 319, 134], "600 K": [781, 586, 388, 192], "900 K": [31, 590, 426, 229]}, "c": {"300 K": [742, 544, 346, 154], "600 K": [799, 602, 404, 205], "900 K": [207, 610, 433, 235]}}, "conductivity_over_relaxation_time_1e18_per_ohm_m_s": {"300 K": [0.036, 0.36, 3.6, 33], "600 K": [0.031, 0.3, 3.0, 29], "900 K": [0.078, 0.28, 2.7, 26]}, "conductivity_over_relaxation_time_by_axis_1e18_per_ohm_m_s": {"a": {"300 K": [0.039, 0.39, 3.8, 34], "600 K": [0.031, 0.31, 3.1, 29], "900 K": [0.083, 0.28, 2.7, 26]}, "c": {"300 K": [0.031, 0.31, 3.1, 31], "600 K": [0.03, 0.3, 2.9, 29], "900 K": [0.068, 0.28, 2.7, 27]}}, "undoped_seebeck_coefficient_microvolt_per_K": {"600 K": -336, "900 K": -244}, "undoped_seebeck_coefficient_with_scattering_by_density_of_states_microvolt_per_K": {"600 K": -797, "900 K": -539}, "undoped_seebeck_coefficient_by_axis_microvolt_per_K": {"a": {"600 K": -381, "900 K": -282}, "c": {"600 K": -211, "900 K": -140}}, "undoped_conductivity_over_relaxation_time_1e18_per_ohm_m_s": {"600 K": 0.0023, "900 K": 0.09}, "undoped_conductivity_over_relaxation_time_by_axis_1e18_per_ohm_m_s": {"a": {"600 K": 0.0026, "900 K": 0.099}, "c": {"600 K": 0.0019, "900 K": 0.071}}, "undoped_carriers_of_each_sign_per_cm3": {"600 K": 2.1e+16, "900 K": 8.4e+17}, "fermi_level_below_the_valence_band_top_eV": {"300 K": [-0.14, -0.08, -0.02, 0.06], "600 K": [-0.35, -0.23, -0.11, 0.02], "900 K": [-0.54, -0.39, -0.21, -0.02]}, "conductivity_mass_in_electron_masses": {"300 K": [0.78, 0.78, 0.79, 0.86], "600 K": [0.92, 0.92, 0.93, 0.98], "900 K": [1.0, 1.0, 1.0, 1.1]}, "seebeck_mass_in_electron_masses": {"300 K": [5.9, 5.9, 5.9, 5.6], "600 K": [4.9, 4.9, 4.9, 4.7], "900 K": [4.3, 4.3, 4.3, 4.2]}, "highest_power_factor_over_relaxation_time_1e10_W_per_m_K2_s": {"300 K": 67, "600 K": 110, "900 K": 140}, "doping_at_that_power_factor_per_cm3": {"300 K": 7e+20, "600 K": 1e+21, "900 K": 1e+21}, "seebeck_coefficient_at_that_power_factor_microvolt_per_K": {"300 K": 167, "600 K": 197, "900 K": 231}, "gap_of_these_bands_eV": 0.95}, "structure": {"cell": {"a": 3.824, "c": 19.029}, "sites": [["Sn", "3a", 0, 0, 0], ["Se", "6c", 0, 0, 0.2506]], "relaxed_in": "r²SCAN+rVV10", "starting_structure": "a calculated one from the Alexandria database"}, "ground_state": {"method": "r²SCAN+rVV10", "program": "dft", "energy_above_hull_meV_per_atom": 6, "magnetic_order": "none"}, "notes_on_the_results": {"notes": ["The bands are r²SCAN's, corrected by a fit to HSE06's own levels at 62 k-points. Near the edges the fit misses a point that is left out of it by about 7 meV, on average.", "The bands have a gap of 0.95 eV, against a gap of 0.59 eV in r²SCAN with spin–orbit coupling.", "Within 0.3 eV of their top, the valence bands have maxima at the zone-boundary point k = (0, 0, 1.5) (one valley), at a point near k = (0, 0.14, 1.06) (6 valleys, 0.01 eV lower) and at a point near k = (0.15, 0.15, 0) (6 valleys, 0.02 eV lower). Here k is in the reciprocal axes of the conventional cell. Valleys with a barrier of under 15 meV between them count as one.", "The undoped crystal's own electrons and holes change the coefficient by 10 μV/K or more up to 10¹⁹ per cm³ at 900 K, and the second set's often at heavier doping and lower temperature too. Those values hang on the gap, and on giving electrons and holes the same relaxation time.", "The undoped values hang on the gap, and the coefficient above all on the assumption that electrons and holes have the same relaxation time. At 600 K they hold only for a perfect crystal, since a real one's defects can outnumber so few carriers. At 600 K the coefficient can be tens of μV/K off, since the sums count no state over 18 kT from the Fermi level. At 300 K the gap is too wide for the sums to give them.", "The highest power factor is sought among the dopings of 10¹⁷ to 10²¹ per cm³ that give the coefficient the carriers' own sign, and leave the Fermi level within 0.5 eV of the gap. At 600 and 900 K it is still rising at one of those limits.", "The remaining notes are on the crystal's structure and ground state.", "The crystal's relaxation began in space group C2/m with 3 atoms in the primitive cell, and ended within 0.03 Å of the higher symmetry of space group R-3m.", "The crystal lies 6 meV per atom above another structure of this formula, a measured one (COD 1548807) in space group P-3m1.", "At its size, the gap in r²SCAN+rVV10 is typically 20 to 40% too narrow, by our tests, and can be under half the real one."]}, "run_times": {"this_property": ["r²SCAN single point, 2 runs (3 atoms): 5 s (108 k-points) and 6 s (500 k-points) on 4 vCPUs (AMD EPYC).", "r²SCAN single point with band energies, 2 runs (3 atoms, 256 k-points): 5 s (bands at 24 k-points) and 8 s (bands at 155 k-points) on 4 vCPUs (AMD EPYC).", "r²SCAN+SOC single point with band energies, 4 runs (3 atoms, 256 k-points): from 9 s (bands at 8 k-points) to 13 s (bands at 58 k-points) on 4 vCPUs (AMD EPYC), summing to 44 s.", "r²SCAN+SOC single point with band energies, 2 runs (3 atoms, 256 k-points): 11 s (bands at 248 k-points) and 13 s (bands at 257 k-points) on 16 vCPUs (AMD EPYC).", "Gaussian-process model of a hybrid's correction to the bands, 3 runs: 2 s each on 4 vCPUs (AMD EPYC), summing to 6 s.", "HSE06+SOC single point with band energies, 2 runs (3 atoms, 108 k-points, light settings): 51 s (bands at 20 k-points) and 52 s (bands at 26 k-points) on 16 vCPUs (AMD EPYC).", "BoltzTraP2, band interpolation and Boltzmann transport (3 atoms, 6 bands, 523 irreducible k-points): 8 s on 4 vCPUs (AMD EPYC).", "BoltzTraP2, band interpolation and search for valleys (3 atoms, 6 bands, 523 irreducible k-points): 6 s on 4 vCPUs (AMD EPYC).", "Together these used 40 vCPU-minutes."]}}